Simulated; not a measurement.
{"material": "amorphous SiO₂/largely crystalline HfO₂ with an oxide layer of 50% Ba and 50% Ca", "family": "dipole layers between amorphous silica and largely crystalline hafnia", "design": {"dopant": "Ca", "codopant": "Ba", "share": 50}, "added_cations_1e14_per_cm2": {"Ba": 3.63, "Ca": 3.63}, "method": "Learned potentials made this structure. NEP89 quenched the two films, and PET-MAD relaxed them, and then, with every mass set to 25 u, melted the middle of the stack at 5000 K, held it at 3200 K for 4.5 ps, cooled it to 1400 K in 9 ps and then to 100 K, and relaxed it. r²SCAN at 500 eV (PAW, Γ point, dipole correction) then relaxed it for up to 12 steps, towards 0.12 eV/Å. Atoms tagged 0 stayed where the potentials put them, and those tagged 2 moved as one body. The undoped stacks' and crystalline oxides' values were calculated beforehand in the DFT code, with the same PAW files. A threshold shift is the vacuum step of a blank, which is the same stack with a layer of HfO₂, less this stack's.", "check_against_measurements": "This method missed its check: for six elements, differences between mean shifts were 0.32 V off, where 0.25 was allowed and predicting no change gives 0.44. That supports a large change's direction, and not its size. The other quantities are unchecked. No measured shift was compared for Ba. No measured shift was compared for Ca.", "limits": "There is no silicon channel, gate metal or fixed charge, and the layer was put at the interface by hand. The potentials have no explicit long-range electrostatics. PET-MAD's energies favour large dipoles more than r²SCAN's do, so it probably exaggerates differences between layers. The slab's free faces can set its gap. The melt's height is fixed by an assumed volume for each oxide, which the added thickness mostly repeats.", "note": "This is one small glass. Its step scatters from glass to glass by 0.6 to 1.2 V, depending on the layer, so only the mean of many is a prediction. A state's shares are as the DFT code divides it among the atoms, and another division would give other shares.", "zero_of_the_shifts": "The blank only adds HfO₂ to HfO₂, which should shift nothing, yet its vacuum step lies 0.26 ± 0.05 V from that of the stack with no layer, for an unknown cause. So the zero of these shifts is unsure by about that much, and those from the blank were mostly more negative than the measured ones.", "threshold_shift_of_all_cells_V": {"mean": -1.093, "standard_error": 0.077, "cells": 128, "mean_from_the_stack_with_no_layer": -0.828}, "r2SCAN": {"vacuum_step_hafnia_less_silica_eV": -0.241, "slab_gap_eV": 3.845, "highest_filled_state_shares": {"Si": 0.01, "O": 0.91, "Hf": 0.01, "Ba": 0.01, "Ca": 0.06}, "lowest_empty_state_shares": {"Si": 0.21, "O": 0.61, "Hf": 0.01, "Ba": 0.08, "Ca": 0.08}, "threshold_shift_V": -1.851, "largest_force_left_eV_per_angstrom": 0.052, "dopants": {"Ba": {"effective_coordination_number": 4.64, "oxygen_bond_angstrom": 2.649, "share_of_its_oxygens_on_Si": 0.33, "share_of_its_oxygens_on_Hf": 0.6}, "Ca": {"effective_coordination_number": 4.39, "oxygen_bond_angstrom": 2.281, "share_of_its_oxygens_on_Si": 0.69, "share_of_its_oxygens_on_Hf": 0.23}}, "Si_O_Si_bridges": 45, "oxygens_on_one_Si": 6, "O_O_bonds": 0}, "structure_from_the_learned_potentials": {"cell_angstrom": [10.5, 10.5, 29.0], "elements": "Si O Si Si Si O O O O Si O O Si O O O O O Si O O Si O O Si Si O Si O Si O O O O Si O O Si O Si O O O Si Si O Si Si Si O Si O O O Si O O O O O O O O Si O O O O O Si O O O Hf Hf Hf Hf Hf Hf O Hf O Hf O O O O O Hf Hf O O O O Hf O O O Hf O O O O O Hf O O O O Hf Hf Hf Hf O O O O O O O O Hf O Hf O O O Hf O O O O Hf O O O O Hf O Hf O O Hf O Ba O Ba Ba Ca O Ba Ca O O Ca Ca O O O O", "tags": "1111011000111011111000110010011000100100011110010011110001100100001101111212212111112121222112222111121212112122121122111121122111221122222212221111111111111111", "positions_angstrom": [[9.567, 8.999, 11.672], [8.538, 10.252, 11.893], [5.627, 8.546, 11.281], [2.346, 7.425, 9.556], [8.864, 7.868, 6.338], [10.046, 2.006, 11.818], [1.628, 6.365, 10.61], [5.533, 2.681, 6.676], [7.373, 4.471, 6.036], [2.384, 2.802, 8.891], [4.016, 0.024, 14.623], [9.221, 3.934, 10.318], [4.881, 5.325, 11.542], [10.433, 10.126, 8.567], [4.95, 9.87, 10.459], [8.681, 1.243, 9.746], [9.218, 8.127, 10.309], [3.216, 1.583, 9.621], [7.99, 7.561, 9.407], [9.747, 3.645, 5.387], [7.304, 3.575, 8.48], [9.928, 2.061, 5.767], [4.939, 6.959, 11.687], [0.473, 9.75, 11.432], [4.35, 5.27, 8.796], [6.373, 3.944, 7.186], [1.937, 8.701, 13.272], [0.784, 9.171, 7.554], [3.167, 4.187, 8.676], [1.88, 5.514, 12.029], [0.629, 4.414, 11.933], [6.188, 0.344, 5.657], [8.029, 0.079, 7.502], [1.421, 7.861, 8.24], [0.073, 3.265, 10.956], [2.064, 2.247, 7.428], [4.922, 0.519, 8.009], [5.895, 2.507, 11.874], [10.311, 8.581, 6.417], [8.949, 4.845, 6.168], [3.718, 6.763, 8.875], [2.914, 0.294, 12.115], [9.434, 7.97, 12.89], [8.498, 4.536, 9.005], [4.654, 0.773, 9.636], [1.906, 10.106, 6.871], [2.13, 1.106, 6.295], [8.647, 1.267, 11.369], [5.07, 1.144, 6.509], [5.334, 5.141, 7.527], [3.559, 1.031, 13.452], [6.113, 8.909, 12.741], [5.572, 1.934, 10.381], [8.005, 5.941, 9.674], [7.746, 10.481, 5.896], [3.649, 1.097, 5.711], [9.071, 6.394, 5.663], [5.302, 4.992, 10.028], [5.778, 4.126, 12.239], [9.815, 1.931, 7.396], [0.899, 1.515, 5.296], [4.999, 1.765, 12.99], [9.45, 4.824, 7.725], [9.256, 0.728, 8.335], [8.181, 7.773, 7.823], [7.981, 8.925, 5.457], [3.355, 4.84, 11.848], [7.477, 2.133, 12.078], [8.751, 1.072, 5.179], [2.019, 9.458, 11.878], [6.647, 8.1, 10.068], [1.047, 2.971, 9.746], [2.069, 9.175, 19.383], [7.096, 9.193, 23.391], [5.537, 7.615, 17.914], [8.846, 6.609, 22.292], [5.343, 1.357, 22.29], [3.611, 5.179, 19.626], [5.344, 6.606, 22.294], [7.216, 8.89, 17.915], [6.976, 5.157, 19.723], [5.109, 9.182, 19.217], [8.845, 2.11, 18.2], [1.848, 6.474, 20.108], [1.842, 10.488, 23.761], [5.373, 1.105, 20.188], [0.099, 5.2, 21.813], [8.961, 7.577, 16.032], [0.095, 9.196, 23.392], [1.844, 6.607, 22.297], [0.091, 10.45, 21.808], [1.805, 1.113, 20.189], [1.91, 3.981, 19.927], [3.592, 10.445, 21.806], [0.095, 3.944, 23.394], [7.095, 2.47, 22.002], [1.842, 2.794, 23.818], [5.294, 3.952, 19.888], [8.902, 7.692, 17.989], [1.49, 2.9, 16.598], [8.842, 6.086, 20.098], [8.846, 8.045, 23.819], [0.046, 8.887, 17.963], [5.344, 10.486, 23.763], [7.083, 10.162, 19.594], [0.095, 7.726, 22.002], [6.944, 1.038, 18.137], [10.212, 3.518, 18.748], [8.842, 10.486, 23.767], [3.608, 10.462, 19.718], [8.846, 1.358, 22.292], [3.595, 9.193, 23.39], [0.103, 10.166, 19.608], [1.844, 8.047, 23.821], [5.486, 7.824, 15.968], [0.195, 1.026, 18.133], [7.096, 10.443, 21.806], [3.594, 7.72, 22.005], [3.65, 6.666, 18.133], [8.821, 1.053, 20.066], [2.52, 2.119, 13.983], [5.322, 2.546, 18.39], [0.094, 2.478, 21.999], [1.806, 2.54, 18.483], [5.396, 6.465, 20.109], [7.095, 7.72, 22.003], [8.841, 5.236, 23.764], [1.741, 7.628, 18.074], [0.152, 6.311, 18.049], [8.846, 9.03, 19.8], [5.344, 2.794, 23.816], [3.59, 5.193, 21.81], [0.218, 5.166, 19.718], [3.586, 1.275, 18.215], [7.092, 5.194, 21.808], [3.593, 2.471, 22.003], [5.342, 5.235, 23.766], [3.593, 3.942, 23.394], [8.846, 2.794, 23.82], [1.842, 1.359, 22.288], [3.58, 3.82, 18.092], [5.345, 8.045, 23.817], [7.094, 3.942, 23.392], [1.844, 5.237, 23.773], [0.629, 0.992, 15.422], [2.067, 7.947, 16.18], [3.316, 4.034, 15.433], [7.74, 4.493, 15.898], [8.966, 5.814, 12.056], [7.088, 6.272, 17.998], [6.416, 0.614, 15.566], [7.368, 7.716, 14.363], [7.434, 3.57, 18.581], [1.732, 6.034, 13.51], [3.703, 8.347, 14.637], [0.446, 7.508, 14.655], [8.765, 2.04, 16.228], [7.835, 5.69, 13.776], [2.628, 8.689, 10.532], [5.6, 2.878, 16.444]]}, "structure_after_r2SCAN": {"cell_angstrom": [10.5, 10.5, 29.0], "elements": "Si O Si Si Si O O O O Si O O Si O O O O O Si O O Si O O Si Si O Si O Si O O O O Si O O Si O Si O O O Si Si O Si Si Si O Si O O O Si O O O O O O O O Si O O O O O Si O O O Hf Hf Hf Hf Hf Hf O Hf O Hf O O O O O Hf Hf O O O O Hf O O O Hf O O O O O Hf O O O O Hf Hf Hf Hf O O O O O O O O Hf O Hf O O O Hf O O O O Hf O O O O Hf O Hf O O Hf O Ba O Ba Ba Ca O Ba Ca O O Ca Ca O O O O", "tags": "1111011000111011111000110010011000100100011110010011110001100100001101111212212111112121222112222111121212112122121122111121122111221122222212221111111111111111", "positions_angstrom": [[9.654, 9.079, 11.619], [8.604, 10.308, 11.912], [5.667, 8.642, 11.254], [2.37, 7.457, 9.524], [8.864, 7.868, 6.338], [10.084, 2.048, 11.824], [1.634, 6.457, 10.612], [5.533, 2.681, 6.676], [7.373, 4.471, 6.036], [2.384, 2.802, 8.891], [3.846, 0.322, 14.512], [9.246, 3.954, 10.302], [4.964, 5.431, 11.528], [10.433, 10.126, 8.567], [4.991, 9.948, 10.431], [8.703, 1.258, 9.741], [9.246, 8.163, 10.295], [3.248, 1.623, 9.616], [8.01, 7.588, 9.408], [9.747, 3.645, 5.387], [7.304, 3.575, 8.48], [9.928, 2.061, 5.767], [5.005, 7.068, 11.652], [0.531, 9.846, 11.312], [4.35, 5.27, 8.796], [6.373, 3.944, 7.186], [2.085, 8.669, 13.038], [0.784, 9.171, 7.554], [3.167, 4.187, 8.676], [1.918, 5.577, 12.005], [0.703, 4.451, 11.849], [6.188, 0.344, 5.657], [8.029, 0.079, 7.502], [1.421, 7.861, 8.24], [0.102, 3.293, 10.936], [2.064, 2.247, 7.428], [4.922, 0.519, 8.009], [5.949, 2.586, 11.757], [10.311, 8.581, 6.417], [8.949, 4.845, 6.168], [3.718, 6.763, 8.875], [2.925, 0.385, 11.97], [9.59, 8.077, 12.847], [8.495, 4.549, 9.007], [4.689, 0.832, 9.615], [1.906, 10.106, 6.871], [2.13, 1.106, 6.295], [8.692, 1.314, 11.359], [5.07, 1.144, 6.509], [5.334, 5.141, 7.527], [3.558, 1.245, 13.234], [6.086, 9.088, 12.714], [5.637, 2.027, 10.256], [8.026, 5.97, 9.665], [7.746, 10.481, 5.896], [3.649, 1.097, 5.711], [9.071, 6.394, 5.663], [5.341, 5.064, 10.01], [5.79, 4.167, 12.198], [9.815, 1.931, 7.396], [0.899, 1.515, 5.296], [5.091, 1.742, 12.809], [9.45, 4.824, 7.725], [9.256, 0.728, 8.335], [8.181, 7.773, 7.823], [7.981, 8.925, 5.457], [3.425, 4.997, 11.831], [7.518, 2.2, 12.015], [8.751, 1.072, 5.179], [2.087, 9.528, 11.72], [6.693, 8.188, 10.054], [1.03, 2.943, 9.709], [2.32, 9.364, 18.985], [7.362, 9.396, 22.925], [5.772, 7.767, 17.573], [9.112, 6.812, 21.826], [5.61, 1.56, 21.824], [3.869, 5.324, 19.19], [5.61, 6.809, 21.827], [7.489, 8.964, 17.601], [7.221, 5.286, 19.267], [5.35, 9.359, 18.816], [9.087, 2.242, 17.736], [2.115, 6.639, 19.672], [2.109, 10.691, 23.295], [5.634, 1.303, 19.717], [0.365, 5.403, 21.347], [9.128, 7.532, 15.76], [0.362, 9.398, 22.926], [2.11, 6.81, 21.831], [0.358, 10.652, 21.342], [2.061, 1.306, 19.722], [2.164, 4.142, 19.467], [3.859, 10.648, 21.34], [0.362, 4.146, 22.928], [7.362, 2.673, 21.536], [2.109, 2.997, 23.351], [5.55, 4.114, 19.453], [9.15, 7.763, 17.724], [1.699, 3.119, 16.18], [9.101, 6.304, 19.556], [9.112, 8.247, 23.353], [0.278, 8.974, 17.583], [5.61, 10.688, 23.296], [7.347, 10.328, 19.17], [0.362, 7.929, 21.536], [7.198, 1.15, 17.662], [10.429, 3.65, 18.336], [9.109, 10.689, 23.3], [3.864, 10.648, 19.269], [9.112, 1.561, 21.826], [3.862, 9.396, 22.924], [0.361, 10.334, 19.165], [2.111, 8.25, 23.354], [5.684, 8.095, 15.65], [0.436, 1.159, 17.65], [7.363, 10.646, 21.34], [3.86, 7.922, 21.538], [3.91, 6.775, 17.71], [9.071, 1.227, 19.6], [2.61, 2.487, 13.5], [5.582, 2.701, 17.951], [0.361, 2.68, 21.533], [2.069, 2.691, 18.03], [5.666, 6.635, 19.659], [7.362, 7.923, 21.537], [9.108, 5.438, 23.298], [2.019, 7.782, 17.736], [0.493, 6.411, 17.586], [9.122, 9.208, 19.435], [5.611, 2.996, 23.35], [3.857, 5.396, 21.344], [0.483, 5.296, 19.258], [3.846, 1.417, 17.736], [7.359, 5.397, 21.342], [3.86, 2.673, 21.537], [5.609, 5.438, 23.3], [3.86, 4.145, 22.928], [9.113, 2.997, 23.353], [2.108, 1.562, 21.822], [3.842, 3.947, 17.671], [5.611, 8.248, 23.351], [7.361, 4.144, 22.926], [2.111, 5.44, 23.307], [0.778, 1.248, 14.962], [2.379, 8.126, 15.872], [3.515, 4.32, 15.092], [7.929, 4.633, 15.5], [9.176, 5.985, 11.922], [7.256, 6.351, 17.545], [6.493, 0.758, 15.141], [7.51, 7.855, 14.192], [7.665, 3.685, 18.133], [1.688, 6.038, 13.486], [3.925, 8.615, 14.36], [0.625, 7.648, 14.601], [8.985, 2.206, 15.762], [7.738, 5.877, 13.366], [2.691, 8.792, 10.365], [5.828, 3.039, 15.998]]}, "run_times": ["melt and quench of 2 cells with the learned potential PET-MAD, 64 runs (160 atoms): 1,966 to 6,242 s each on 4 vCPUs (AMD EPYC, Intel Xeon).", "r²SCAN relaxation, 128 runs (160 atoms): 118 to 1,112 s each on 16 vCPUs (AMD EPYC, Intel Xeon).", "HSE06 single point, 4 runs (160 atoms): 519 to 1,405 s each on 16 vCPUs (AMD EPYC, Intel Xeon)."]}